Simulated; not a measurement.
{"material": "amorphous Si₆₂Ba₃₈ oxide", "family": "silicate glasses and oxynitrides", "design": {"base": "Si", "second": "Ba", "second_percent": 38, "third": null, "third_percent": 0, "fourth": null, "fourth_percent": 0, "nitrogen": 0}, "nominal_atomic_percent": {"Ba": 14.5, "O": 61.83, "Si": 23.66}, "method": "One cell of this glass, which learned potentials quenched from the melt and DFT then relaxed. One cell's values scatter about the glass's. Springs kept the hot anions from pairing. So fast a quench leaves more disorder than a real glass has, and the composition may really crystallise or unmix. VASP then calculated the cells in r²SCAN+rVV10 at one k-point, without spin. A cell counts as relaxed if no force is over 0.15 eV/Å. A learned potential proposes how the ions follow a strain or a field, and directions in which it slides are pinned. That can leave one cell's modulus a fifth too high. The moduli are Voigt's averages, an upper bound. Neighbours are counted within 1.32 times the cation's usual distance to its three nearest anions, and their means are over the cations. The mean bond length averages each kind of bond's median. The formation energy is from the elements' crystals and molecules, whose runs had their own cutoff and k-meshes, with no correction. The electrons' responses are plain r²SCAN's. The spectrum is of independent electrons on a finer mesh, with the empty bands raised by HSE06's shift. Tauc's line is fitted where α is 30,000 to 200,000 per cm, and no gap is given where it ends well below the cells' lowest transitions. The index is at 633 nm, from ε∞ in a finite field, with that spectrum's dispersion.", "check_against_measurements": {"summary": "Against measurements on dense films and bulk glasses of oxides and oxynitrides, this method's mean error, and its root-mean-square error in a change, were: density 1% low and 5% (45 cases); Young's modulus 18% low and 21% (29 cases); index 1% high and 3% (34 cases); dielectric constant κ 3% low and 37% (76 cases); Tauc gap 13% low and 23% (31 cases, and 1 with no value). Over amorphous materials of all sorts, they were 1% high and 2% for 50 bond lengths, and 1% high and 13% for 53 coordination numbers. No formation energy or thermal conductivity was compared.", "properties": {"density": {"bar": "met", "least_change_taken_as_resolved": "12%"}, "Young's modulus": {"bar": "missed, with an error in a change of 21% (23% among films), against a bar of 11% and 64% for predicting no change", "least_change_taken_as_resolved": "26%"}, "refractive index": {"bar": "missed, with an error in a change of 4.1% among films, against a bar of 3.5% and 19% for predicting no change", "least_change_taken_as_resolved": "7%"}, "dielectric constant κ": {"bar": "missed, with an error in a change of 37% (45% among films), against a bar of 15% and 90% for predicting no change", "least_change_taken_as_resolved": "57%"}, "Tauc gap": {"bar": "missed, with an error in a change of 23%, against a bar of 9% and 39% for predicting no change", "least_change_taken_as_resolved": "26%"}, "mean bond length": {"bar": "missed, with an error in a change of 2.7% among films, against a bar of 2% and 22% for predicting no change", "least_change_taken_as_resolved": "4%"}, "mean coordination number": {"bar": "missed, with an error in a change of 13% (15% among films), against a bar of 10% and 69% for predicting no change", "least_change_taken_as_resolved": "17%"}}}, "atoms_in_the_cell": {"Ba": 15, "O": 63, "Si": 24}, "density_g_per_cm3": 3.972, "youngs_modulus_gpa": 68.547, "mean_coordination": 5.615, "mean_bond_length_angstrom": 2.299, "formation_energy_ev_per_atom": -3.141, "bulk_modulus_gpa": 51.204, "shear_modulus_gpa": 26.842, "failures": [], "structure_from_the_learned_potential": {"cubic_cell_side_angstrom": 11.682, "positions_angstrom": {"Ba": [[2.373, 10.363, 6.711], [11.571, 1.973, 2.428], [8.113, 0.928, 6.573], [4.569, 7.83, 8.013], [2.858, 10.191, 11.124], [9.8, 10.179, 0.252], [3.599, 8.062, 3.335], [7.908, 7.094, 5.908], [3.416, 2.345, 10.716], [9.863, 10.168, 4.353], [11.124, 4.436, 10.366], [1.157, 2.46, 6.632], [6.865, 4.706, 9.457], [8.379, 6.501, 1.662], [4.136, 0.512, 3.552]], "O": [[2.904, 7.34, 5.709], [11.417, 6.936, 7.91], [4.108, 10.512, 8.778], [11.274, 10.776, 9.597], [0.623, 7.275, 10.428], [7.008, 1.935, 0.276], [11.415, 11.05, 2.198], [8.357, 9.249, 2.263], [4.122, 3.259, 2.9], [1.398, 0.468, 8.241], [4.616, 9.962, 5.342], [5.887, 5.07, 2.266], [7.328, 7.441, 8.527], [7.347, 8.586, 10.903], [0.758, 9.011, 0.858], [8.607, 2.745, 8.943], [3.462, 1.144, 6.335], [7.465, 9.834, 5.584], [5.148, 3.989, 11.577], [7.114, 11.106, 0.93], [9.506, 1.807, 11.349], [2.731, 5.117, 4.192], [6.143, 5.597, 6.971], [2.499, 3.427, 8.596], [5.825, 0.156, 10.392], [5.933, 1.261, 5.367], [10.14, 10.758, 7.057], [6.703, 10.008, 8.702], [1.967, 2.398, 4.028], [8.549, 3.527, 4.691], [6.029, 7.977, 4.363], [1.273, 0.685, 10.947], [1.804, 8.723, 8.574], [9.289, 5.859, 3.782], [1.811, 4.046, 2.003], [6.148, 10.419, 3.315], [2.458, 10.41, 2.233], [8.933, 2.735, 2.047], [5.735, 0.707, 7.894], [5.256, 3.076, 7.134], [11.066, 1.722, 9.343], [5.85, 8.788, 1.324], [8.978, 0.14, 9.254], [2.06, 6.123, 8.539], [3.615, 5.844, 1.163], [10.347, 7.476, 0.424], [0.654, 9.084, 3.691], [9.208, 9.273, 9.194], [10.041, 5.385, 6.117], [6.037, 6.475, 0.13], [4.434, 5.328, 9.157], [6.649, 2.642, 3.148], [1.875, 4.476, 11.177], [11.386, 4.258, 8.015], [8.83, 0.994, 3.983], [0.986, 5.421, 6.065], [1.063, 6.413, 1.165], [4.642, 8.401, 10.627], [11.093, 3.719, 4.216], [5.429, 4.419, 4.786], [4.687, 0.657, 0.938], [3.527, 4.949, 6.672], [8.494, 4.254, 11.639]], "Si": [[3.089, 4.874, 8.5], [11.367, 5.509, 7.062], [0.918, 9.928, 2.362], [1.051, 7.372, 8.844], [9.957, 10.615, 8.615], [7.641, 8.792, 9.276], [9.848, 4.615, 4.614], [5.197, 4.5, 6.379], [0.239, 7.547, 0.324], [6.116, 0.564, 0.268], [8.39, 2.755, 0.484], [0.518, 0.508, 9.551], [5.886, 8.093, 11.515], [5.585, 3.84, 3.298], [5.123, 5.261, 0.789], [8.237, 2.4, 3.529], [2.474, 5.836, 5.639], [4.982, 1.489, 6.619], [9.458, 1.655, 9.681], [6.91, 9.872, 2.005], [2.116, 5.204, 0.869], [2.605, 3.692, 3.385], [6.086, 9.548, 4.791], [5.545, 11.151, 8.936]]}}, "structure_relaxed_by_dft": {"cubic_cell_side_angstrom": 11.609, "positions_angstrom": {"Ba": [[2.333, 10.399, 6.74], [11.554, 1.902, 2.225], [8.062, 0.849, 6.485], [4.601, 7.8, 7.855], [2.756, 10.132, 10.87], [9.692, 10.163, 0.292], [3.538, 8.004, 3.295], [7.913, 7.039, 5.847], [3.293, 2.276, 10.651], [9.875, 10.031, 4.334], [10.942, 4.527, 10.387], [1.1, 2.401, 6.734], [6.823, 4.666, 9.354], [8.265, 6.474, 1.653], [4.054, 0.5, 3.524]], "O": [[2.807, 7.325, 5.667], [11.337, 6.929, 7.775], [4.14, 10.372, 8.619], [11.258, 10.765, 9.666], [0.569, 7.208, 10.32], [6.984, 1.89, 0.196], [11.316, 10.937, 2.243], [8.3, 9.183, 2.315], [4.071, 3.215, 2.866], [1.738, 0.518, 8.761], [4.565, 9.934, 5.417], [5.85, 5.002, 2.185], [7.372, 7.374, 8.47], [7.322, 8.554, 10.833], [0.693, 8.989, 0.777], [8.558, 2.745, 8.777], [3.41, 1.18, 6.382], [7.418, 9.808, 5.597], [5.083, 3.925, 11.428], [7.035, 11.026, 0.965], [9.486, 1.863, 11.2], [2.718, 5.096, 4.146], [6.148, 5.589, 6.893], [2.535, 3.445, 8.518], [5.738, 0.077, 10.342], [5.857, 1.262, 5.317], [10.31, 10.732, 7.05], [6.754, 9.96, 8.623], [1.936, 2.362, 4.033], [8.489, 3.403, 4.656], [5.947, 7.918, 4.446], [0.932, 0.909, 11.278], [1.74, 8.739, 8.544], [9.197, 5.759, 3.745], [1.779, 4.024, 1.978], [6.047, 10.321, 3.336], [2.45, 10.331, 2.143], [8.898, 2.646, 1.998], [5.731, 0.72, 7.856], [5.256, 3.087, 7.098], [11.03, 1.727, 9.174], [5.836, 8.67, 1.342], [8.961, 0.147, 9.163], [2.056, 6.139, 8.433], [3.583, 5.809, 1.108], [10.226, 7.399, 0.386], [0.703, 8.916, 3.59], [9.243, 9.22, 9.141], [9.974, 5.266, 6.066], [5.987, 6.42, 0.053], [4.427, 5.405, 9.099], [6.602, 2.573, 3.063], [1.81, 4.457, 11.068], [11.304, 4.261, 8.048], [8.73, 0.866, 3.908], [0.986, 5.295, 6.039], [1.04, 6.402, 1.14], [4.606, 8.408, 10.548], [11.02, 3.617, 4.137], [5.431, 4.379, 4.716], [4.631, 0.707, 0.95], [3.548, 4.966, 6.613], [8.404, 4.253, 11.577]], "Si": [[3.099, 4.903, 8.445], [11.285, 5.451, 7.016], [0.92, 9.833, 2.296], [1.02, 7.355, 8.749], [10.008, 10.57, 8.598], [7.67, 8.734, 9.213], [9.778, 4.503, 4.557], [5.195, 4.493, 6.305], [0.192, 7.508, 0.284], [6.049, 0.552, 0.269], [8.339, 2.734, 0.45], [0.511, 0.609, 9.764], [5.849, 8.048, 11.424], [5.548, 3.778, 3.231], [5.077, 5.202, 0.713], [8.182, 2.297, 3.47], [2.444, 5.8, 5.597], [4.95, 1.507, 6.602], [9.42, 1.683, 9.54], [6.845, 9.791, 2.04], [2.078, 5.178, 0.837], [2.558, 3.656, 3.369], [6.018, 9.5, 4.836], [5.549, 11.052, 8.853]]}}, "run_times": ["melt and quench on the learned potential PET-MAD-S 1.6 (with VASP's single points, to correct its pressure), 6 runs (100 to 102 atoms): 4,747 to 10,444 s each on 4 vCPUs (AMD EPYC).", "r²SCAN+rVV10 relaxation in VASP, 6 runs (100 to 102 atoms): 354 to 1,730 s each on 16 vCPUs (AMD EPYC, Intel Xeon).", "r²SCAN response to a field in VASP, 4 runs (100 to 102 atoms): 818 to 1,897 s each on 16 vCPUs (AMD EPYC, Intel Xeon).", "r²SCAN+rVV10 force constants in VASP, 4 runs (100 to 102 atoms): 617 to 905 s each on 16 vCPUs (AMD EPYC).", "r²SCAN+rVV10 elastic constants in VASP, 6 runs (100 to 102 atoms): 1,150 to 1,960 s each on 16 vCPUs (AMD EPYC, Intel Xeon).", "HSE06 levels in VASP, 4 runs (100 to 102 atoms): 188 to 282 s each on 16 vCPUs (AMD EPYC, Intel Xeon).", "r²SCAN optical spectrum in VASP, 4 runs (100 to 102 atoms): 572 to 1,560 s each on 16 vCPUs (AMD EPYC, Intel Xeon)."]}